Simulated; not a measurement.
{"formula": "Rb8HBr3Cl4", "space_group": "R-3m", "property": "effective masses", "method": {"name": "r²SCAN+rVV10 without spin–orbit coupling or phonons, as the bare bands' conductivity masses, averaged over each edge's carriers at 300 K", "program": "The DFT code and BoltzTraP2 26.3.1", "known_error": "We have no test on bands as narrow as its holes', whose masses depend strongly on the functional, and whose real carriers often hop as small polarons, while in our tests the electrons' masses of 12 semiconductors were 8% off HSE06's."}, "notes": ["A carrier's mass is the harmonic mean over directions.", "The distance to the next band is the least at one k-point, among the states within 0.1 eV of the edge.", "A density-of-states mass gives the effective density of states at 300 K, and can lie under the conductivity mass where a band isn't parabolic.", "Values are capped at 50 mₑ. A heavier mass is only rough, and the interpolation's noise can make it far too light.", "The calculated cell is nearly 4 copies of a smaller one. That folds the bands, so the next band can be the same one, brought from another wavevector.", "The remaining notes are on the crystal's structure and ground state.", "The gap in r²SCAN+rVV10 is typically 20 to 30% too narrow, by our tests."], "structure": {"cell": {"a": 9.377, "c": 22.948}, "sites": [["Rb", "6c", 0, 0, 0.2458], ["Rb", "18h", 0.1608, 0.8392, 0.0844], ["H", "3a", 0, 0, 0], ["Br", "9e", 0.5, 0, 0], ["Cl", "3b", 0, 0, 0.5], ["Cl", "9d", 0.5, 0, 0.5]], "relaxed_in": "r²SCAN+rVV10", "starting_structure": "a calculated one from the Alexandria database"}, "values": {"electron_mass_mₑ": 0.64, "electron_density_of_states_mass_mₑ": 0.62, "effective_density_of_conduction_states_at_300_K_per_cm3": 1.2e+19, "distance_to_the_next_conduction_band_eV": 0.71, "hole_mass_mₑ": 31, "hole_masses_by_direction_mₑ": {"in the ab plane": 26, "along c": "over 50"}, "hole_density_of_states_mass_mₑ": 17, "effective_density_of_valence_states_at_300_K_per_cm3": 1.8e+21, "distance_to_the_next_valence_band_eV": 1.75}, "ground_state": {"method": "r²SCAN+rVV10", "program": "dft", "energy_above_hull_meV_per_atom": 19, "magnetic_order": "none"}, "notes_on_the_results": {"notes": ["Holes: 25.7 mₑ in the ab plane and 54 along c, with a harmonic mean of 31.1. Their density-of-states mass, with all bands and valleys, is 17.2 mₑ. At the edge's own wavevector, the next band lies 1.90 eV lower. Among the states within 0.1 eV of the edge, that vertical distance falls to about 1.75 eV."]}, "run_times": {"this_property": ["r²SCAN+rVV10 single point with band energies, 5 runs (16 atoms, 16 k-points): from 8 s (bands at 77 k-points) to 61 s (bands at 320 k-points) on 16 vCPUs, summing to 2.2 min.", "BoltzTraP2, band interpolation and Boltzmann transport (16 atoms, 2 bands, 106 irreducible k-points): 2 s on 4 vCPUs (AMD EPYC).", "Together these used 36 vCPU-minutes."]}}